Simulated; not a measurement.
{"formula": "CsOs2O6", "space_group": "Fd-3m", "property": "the elastic constants, and the bulk, shear and Young's moduli, in a hybrid", "method": {"name": "small strains in a hybrid, starting from the crystal as relaxed in PBE0", "program": "dft", "run_in": "PBE0", "in_general": "The crystal is strained slightly along each independent direction, in the hybrid that relaxed it and its own magnetic order. Each cell's atoms are relaxed on a coarse k-mesh, and r²SCAN's change of stress on a fine one corrects for that, except in a magnetic or correlated insulator, or where a strain nearly closes r²SCAN's gap. The moduli are Hill's means at 0 K. The DFT code relaxes the crystal and each strained cell's atoms, and gives the stresses. Our own scripts combine them and fit the constants.", "caveats": ["Those differ slightly, which adds to the error of any difference between the runs, and can by itself fail a check."]}, "caution": "Some of these results are doubtful; see the notes after them.", "values": {"bulk_modulus_in_GPa": null, "shear_modulus_in_GPa": null, "Young's_modulus_in_GPa": null}, "structure": {"origin_choice": 2, "cell": {"a": 10.145}, "sites": [["Cs", "8a", 0.125, 0.125, 0.125], ["Os", "16d", 0.5, 0.5, 0.5], ["O", "48f", 0.436, 0.125, 0.125]], "relaxed_in": "PBE0", "starting_structure": "a calculated one from the Materials Project"}, "notes_on_the_results": {"notes": ["There are no reliable elastic constants in PBE0. A strained cell lies 17.3 meV per atom lower than it would if its stress were linear in the strain, so the stresses give no reliable elastic constants. That can happen where a strain lets an open shell's orbitals or spins settle into another state, or where the crystal is near an instability.", "A linear fit to the stresses all the same gives, in GPa, C₁₁ = 232, C₁₂ = 104, C₄₄ = 89.2 (atoms relaxed under strains of about 2%, averaged over magnetic domains). Hill's mean of those gives a bulk modulus of 147 GPa and a shear modulus of 78.2 GPa. These numbers may be far off, and don't count as results."]}, "run_times": {"this_calculation": ["r²SCAN relaxation in a fixed cell for the elastic constants, 10 runs (36 atoms, 384 k-points, spin-polarised): from 11 min (6 steps) to 45 min (11 steps) on 16 vCPUs, summing to 4.4 h.", "PBE0 relaxation in a fixed cell for the elastic constants, 5 runs (36 atoms, 8 k-points, spin-polarised): from 11 min (4 steps) to 33 min (10 steps) on 16 vCPUs (AMD EPYC), summing to 1.9 h.", "r²SCAN single point for the elastic constants, 14 runs (36 atoms, spin-polarised): from 22 s (8 k-points) to 82 s (18 k-points) on 4 vCPUs (Intel Xeon), summing to 9.5 min.", "r²SCAN single point for the elastic constants, 4 runs (36 atoms, 18 k-points, spin-polarised): 12 to 27 s each on 16 vCPUs, summing to 77 s.", "r²SCAN single point for the elastic constants, 10 runs (36 atoms, 384 k-points, spin-polarised): 3.8 to 18 min each on 16 vCPUs, summing to 84 min.", "PBE0 single point for the elastic constants, 4 runs (36 atoms, 18 k-points, spin-polarised): 4.0 to 17 min each on 32 vCPUs (AMD EPYC), summing to 34 min.", "Together these used 142 vCPU-hours."]}}